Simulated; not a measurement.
{"formula": "Al2W3O12", "space_group": "Pbcn", "property": "relaxed structure and ground state", "method": {"name": "MS2", "program": "VASP 6.6.1", "in_general": "The crystal is relaxed with density functional theory in VASP, a plane-wave PAW code, using MS2, a meta-GGA functional, with spin. DFT starts from a learned potential's guess (PET-MAD or PET-OMat) where that lies near the starting structure, and from the starting structure too where the guess goes far. A few collinear magnetic orders are tried wherever a moment survives, and the relaxation keeps the starting symmetry unless such an order lowers it. All this is at 0 K, for perfectly ordered crystals, without zero-point energy, spin–orbit coupling, a Hubbard U or long-range dispersion forces. VASP gives the energies, forces and stresses, and our own optimiser moves the atoms and the cell, with the stress corrected for the finite cutoff. In our tests, runs on one structure settled in states up to 0.17 eV per atom apart, and volumes were up to 8% too small."}, "values": {"volume_Å3_per_atom": 15.45, "density_g_per_cm3": 5.04, "formation_energy_eV_per_atom": -2.414, "band_gap_eV": 4.82, "least_direct_gap_eV": 4.88, "magnetic_order": "none"}, "structure": {"cell": {"a": 12.634, "b": 9.074, "c": 9.162}, "sites": [["Al", "8d", 0.1192, 0.2503, 0.0341], ["W", "4c", 0, 0.524, 0.25], ["W", "8d", 0.1446, 0.1041, 0.381], ["O", "8d", 0.0212, 0.1834, 0.4278], ["O", "8d", 0.0654, 0.3646, 0.8803], ["O", "8d", 0.0957, 0.4105, 0.1634], ["O", "8d", 0.1388, 0.0893, 0.9084], ["O", "8d", 0.1692, 0.1373, 0.1929], ["O", "8d", 0.2447, 0.1829, 0.4919]], "relaxed_in": "MS2", "starting_structure": "a calculated one from the Materials Project", "before_relaxation": {"space_group": "Pbcn", "cell": {"a": 12.608, "b": 9.087, "c": 9.165}, "sites": [["Al", "8d", 0.1197, 0.2502, 0.035], ["W", "4c", 0, 0.524, 0.25], ["W", "8d", 0.1449, 0.1025, 0.3806], ["O", "8d", 0.02, 0.1808, 0.4262], ["O", "8d", 0.0644, 0.365, 0.8827], ["O", "8d", 0.0966, 0.4091, 0.1653], ["O", "8d", 0.14, 0.0914, 0.9075], ["O", "8d", 0.1708, 0.1366, 0.1924], ["O", "8d", 0.2445, 0.1818, 0.4933]]}}, "notes_on_the_results": {"notes": ["Relaxed Al₂W₃O₁₂: space group Pbcn, 68 atoms in the primitive cell, 15.45 Å³ per atom, 5.04 g/cm³", "Neighbours: Al has 6 O at 1.86 to 1.91 Å [AlO₆ octahedron]. W1 and W2 have 4 O at 1.77 to 1.78 Å [WO₄ tetrahedron]. O1, O2, O3, O4, O5 and O6 have 1 W at 1.77 to 1.78 Å and 1 Al at 1.86 to 1.91 Å (W–O–Al 141 to 173°). The shortest Al–W distance is 3.46 Å.", "Formation energy: −2.414 eV per atom, from fcc Al (space group Fm-3m), bcc W (space group Im-3m) and O₂ molecules.", "Magnetism: no moments survive from a start with parallel spins.", "Band gap (MS2): 4.82 eV, indirect, from Γ to a point near k = (0, 0.42, 0). At their nearest, the two edges' k-points lie 0.29 Å⁻¹ apart. The least direct gap is 4.88 eV, at a point near k = (0, 0.17, 0). Here k is in the reciprocal axes of the conventional cell."]}, "run_times": {"this_calculation": ["The learned potential PET-MAD, first guess at the structure, which DFT may not use (68 atoms): 32 s on 4 vCPUs (AMD EPYC).", "VASP, MS2 single point, 2 runs (68 atoms): 24 min (4 k-points, spin-polarised, light settings) and 35 min (24 k-points) on 16 vCPUs (AMD EPYC).", "The learned potential PET-OMat, finite-difference Hessian to precondition DFT's relaxation (68 atoms): 35 s on 4 vCPUs (AMD EPYC).", "VASP, MS2 relaxation (68 atoms, 4 k-points, 5 steps): 72 min on 16 vCPUs (AMD EPYC).", "VASP, MS2 single point with band energies (68 atoms, 8 k-points, bands at 70 k-points): 1.7 h on 16 vCPUs (AMD EPYC).", "Together these used 62 vCPU-hours."]}}